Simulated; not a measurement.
{"material": "amorphous Ti₆₃Hf₃₇ oxide", "family": "amorphous high-κ oxides", "design": {"base": "Hf", "second": "Ti", "second_percent": 63, "third": null, "third_percent": 0, "fourth": null, "fourth_percent": 0, "nitrogen": 0}, "nominal_atomic_percent": {"Hf": 12.33, "O": 66.67, "Ti": 21.0}, "method": "The learned potential PET-MAD-S 1.6 cooled 6 melts of about 100 atoms (starting temperature 3300 to 4300 K) at 73 to 94 K/ps, with its pressure corrected to DFT's, to 45% of their starting temperature, and then to 300 K in a few ps. r²SCAN+rVV10 then relaxed each glass's atoms and volume at 0 K. Springs kept the hot anions from pairing. So fast a quench leaves more disorder than a real glass has, and the composition may really crystallise or unmix. VASP then calculated the cells in r²SCAN+rVV10 at one k-point, without spin. A cell counts as relaxed if no force is over 0.15 eV/Å. A learned potential proposes how the ions follow a strain or a field, and directions in which it slides are pinned. That can leave one cell's modulus a fifth too high. The moduli are Voigt's averages, an upper bound. Neighbours are counted within 1.32 times the cation's usual distance to its three nearest anions, and their means are over the cations. The mean bond length averages each kind of bond's median. The formation energy is from the elements' crystals and molecules, whose runs had their own cutoff and k-meshes, with no correction. The electrons' responses are plain r²SCAN's. The spectrum is of independent electrons on a finer mesh, with the empty bands raised by HSE06's shift. Tauc's line is fitted where α is 30,000 to 200,000 per cm, and no gap is given where it ends well below the cells' lowest transitions. The index is at 633 nm, from ε∞ in a finite field, with that spectrum's dispersion.", "check_against_measurements": {"summary": "Against measurements on dense films and bulk glasses of oxides and oxynitrides, this method's mean error, and its root-mean-square error in a change, were: density 1% low and 5% (45 cases); Young's modulus 18% low and 21% (29 cases); index 1% high and 3% (34 cases); dielectric constant κ 3% low and 37% (76 cases); Tauc gap 13% low and 23% (31 cases, and 1 with no value). Over amorphous materials of all sorts, they were 1% high and 2% for 50 bond lengths, and 1% high and 13% for 53 coordination numbers. No formation energy or thermal conductivity was compared.", "properties": {"density": {"bar": "met", "least_change_taken_as_resolved": "12%"}, "Young's modulus": {"bar": "missed, with an error in a change of 21% (23% among films), against a bar of 11% and 64% for predicting no change", "least_change_taken_as_resolved": "26%"}, "refractive index": {"bar": "missed, with an error in a change of 4.1% among films, against a bar of 3.5% and 19% for predicting no change", "least_change_taken_as_resolved": "7%"}, "dielectric constant κ": {"bar": "missed, with an error in a change of 37% (45% among films), against a bar of 15% and 90% for predicting no change", "least_change_taken_as_resolved": "57%"}, "Tauc gap": {"bar": "missed, with an error in a change of 23%, against a bar of 9% and 39% for predicting no change", "least_change_taken_as_resolved": "26%"}, "mean bond length": {"bar": "missed, with an error in a change of 2.7% among films, against a bar of 2% and 22% for predicting no change", "least_change_taken_as_resolved": "4%"}, "mean coordination number": {"bar": "missed, with an error in a change of 13% (15% among films), against a bar of 10% and 69% for predicting no change", "least_change_taken_as_resolved": "17%"}}}, "density_g_per_cm3": {"mean": 6.106, "standard_error": 0.038, "cells": 6}, "youngs_modulus_gpa": {"mean": 126.106, "standard_error": 2.122, "cells": 5}, "refractive_index": {"mean": 2.292, "standard_error": 0.014, "cells": 4}, "static_dielectric_constant": {"mean": 24.501, "standard_error": 0.831, "cells": 4}, "tauc_gap_ev": {"mean": 4.128, "standard_error": 0.025, "cells": 4}, "mean_coordination": {"mean": 5.91, "standard_error": 0.061, "cells": 6}, "mean_bond_length_angstrom": {"mean": 2.004, "standard_error": 0.004, "cells": 6}, "formation_energy_ev_per_atom": {"mean": -3.448, "standard_error": 0.003, "cells": 6}, "reuss_lower_bound_on_youngs_modulus_gpa": 108.265, "neighbours": {"Hf": {"O": {"number": 6.554, "median_distance_angstrom": 2.11}}, "O": {"Hf": {"number": 1.212, "median_distance_angstrom": 2.11}, "Ti": {"number": 1.742, "median_distance_angstrom": 1.931}}, "Ti": {"O": {"number": 5.532, "median_distance_angstrom": 1.931}}}, "spectrum": {"note": "Near and below the gap it includes the defect states that so fast a quench leaves.", "photon_energy_ev": [3.1, 3.6, 4.1, 4.6, 5.1, 5.6, 6.1, 6.6, 7.1], "epsilon_2": [0.0, 0.0, 0.012, 0.742, 2.806, 4.91, 5.576, 5.342, 5.078]}, "notes_on_the_results": {"remarks": ["Cell 6 gave no elastic constants. They came out unstable, which this method's noise can cause.", "HSE06's highest filled and lowest empty levels at Γ, which may be a defect's, lie 4.25, 4.07, 4.09, 4.23 eV apart in the cells. It puts the six levels on each side of the gap 1.20 eV further apart, on average, than r²SCAN does.", "Tauc's line is fitted to the cells' mean r²SCAN spectrum of independent electrons, raised by that much, where α is 30,000 to 200,000 cm⁻¹. α first reaches 10,000 cm⁻¹ at 4.30 eV and 100,000 cm⁻¹ at 4.75 eV.", "The cells' own indices are 2.332, 2.272, 2.276, 2.286, and those cells' mean density is 6.094 g/cm³."]}, "run_times": ["melt and quench on the learned potential PET-MAD-S 1.6 (with VASP's single points, to correct its pressure), 6 runs (99 to 102 atoms): 4,185 to 6,986 s each on 4 vCPUs (AMD EPYC, Intel Xeon).", "r²SCAN+rVV10 relaxation in VASP, 6 runs (99 to 102 atoms): 314 to 2,477 s each on 16 vCPUs (AMD EPYC, Intel Xeon).", "r²SCAN response to a field in VASP, 4 runs (99 to 102 atoms): 1,323 to 2,208 s each on 16 vCPUs (AMD EPYC).", "r²SCAN+rVV10 force constants in VASP, 4 runs (99 to 102 atoms): 725 to 1,186 s each on 16 vCPUs (AMD EPYC, Intel Xeon).", "r²SCAN+rVV10 elastic constants in VASP, 5 runs (99 to 102 atoms): 1,521 to 6,942 s each on 16 vCPUs (AMD EPYC).", "HSE06 levels in VASP, 4 runs (99 to 102 atoms): 213 to 322 s each on 16 vCPUs (AMD EPYC).", "r²SCAN optical spectrum in VASP, 4 runs (99 to 102 atoms): 622 to 1,019 s each on 16 vCPUs (AMD EPYC).", "r²SCAN+rVV10 elastic constants in VASP, with no result: 3,356 s on 16 vCPUs (Intel Xeon)."]}